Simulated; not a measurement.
{"film": "amorphous InGaZnO₄ (cooled at 3 K/ps)", "defect": "an oxygen vacancy", "method": "Plane-wave PAW DFT in VASP 6.6.1, with the potentials In_d, Ga_d_GW, Zn, O and H, at 450 eV, in a periodic amorphous cell of about 72 metal atoms, made self-consistent at the one k-point (¼, ¼, ¼). Each run begins with a rough one in PBEsol, which in a charged cell gives a BRMIX warning, as it starts from neutral atoms. Every run is a single point at a structure that r²SCAN relaxed in our DFT code, in a cell that a learned potential had quenched. A defect's structure is a minimum from a search about one site. It needn't be the lowest there, nor its charge the stable one. The cell has one defect for about 100 O, and a uniform background cancels any charge. Its O are matched to the perfect film's by the least movement, which also names any vacant site, and a distance from the defect is from the nearest of that site and its H. r²SCAN and LAK are meta-GGAs, and HSE06 is a screened hybrid. A quadrupole coupling, as NMR sees it, is C_Q = eQV_zz/h, where V_zz is the largest principal value in size of the electric field gradient at the nucleus, with the atoms at rest and no spin. η is that tensor's asymmetry, from 0 to 1, and near 1 the sign of C_Q means little. Q is 2.85783 for ²H, −25.58 for ¹⁷O, 772 for ¹¹⁵In, 107 for ⁷¹Ga and 122 for ⁶⁷Zn, in mb (Pyykkö, Mol. Phys. 116, 1328, 2018), the last good to 8%. The cores are frozen, so their polarisation is left out. The atoms described are any H, any hydroxyl's O, the nearest metal to any H on metal and, where electrons are trapped, the nearby metal or pair of metals whose spheres gain most s electrons in r²SCAN. Beside an H, those must also match the metals that hold the electrons in our DFT code. If that leaves no O or no metal, the most changed one is added, which is that within 4 Å whose 1s level the defect moves most, up or down. In, Ga and Zn count as bonded to O within 2.65, 2.35 and 2.5 Å, and to H within 2.45, 2.2 and 2.25, and H to O within 1.3.", "film's_making": "The film is modelled by 8 cubic, periodic and stoichiometric cells of 168 atoms, with no surface and no hydrogen of their own. A learned potential cooled each from a melt, at 3 K/ps from 1,900 to 700 K, at no pressure. r²SCAN relaxed the cells to zero pressure, though a cube keeps a shear stress of about 1 GPa, and aged them: it put a vacancy (neutral, and +2) or a proton at each O, or a hydride beside each metal atom, relaxed, undid that and relaxed again, and kept any form that was over 0.04 eV lower with no O–O or metal–metal bond. A wider search can still find lower ones. A sputtered or ALD film isn't made so, and its structure may differ.", "known_errors": "Against PySCF's r²SCAN with all electrons in 11 small molecules, the gradients at In, Ga and Zn were on average 10 to 12% too small with the usual potentials, and 2 to 4% with semicore ones, which free the next s and p shells. With either they were about 4% too small at O, and 3% too large at H. In four cells of amorphous InGaZnO₄, semicore potentials raised In's by 10%, Ga's by 9% and Zn's by 4%. No value here is corrected for that. In five defects' cells with the usual potentials, a cutoff of 600 eV or four k-points moved an element's in r²SCAN by under 1% on average. No larger cell was tried, and no second code has repeated a film.", "lab_check": "Against seven measured couplings of Zn, Ga and O in crystalline oxides and hydroxides, r²SCAN's median miss was 20%, which misses our bar of 15%, LAK's 20% and HSE06's 18%. r²SCAN's were 20 to 26% too small at three Ga, 43% at the one Zn, and up to 17% too large at three O. With semicore potentials, which we tried afterwards, its median miss was 18%. We found none at In or H, or in a film.", "series": "Quadrupole couplings: oxygen vacancies in amorphous InGaZnO₄ (cooled at 3 K/ps)", "cell": {"name": "cell 7, site 75", "atoms_with_no_defect": "In24 Ga24 Zn24 O96", "side_Å": 12.9, "film's_density_g/cm³": 5.88}, "charge": "+2", "metals_about_the_vacant_site_in_the_perfect_film": "In3", "atoms_within_4_Å_of_the_defect_or_described_below,_by_their_numbers_in_this_cell,_xyz_in_Å": "the vacant site: 0.00 0.00 0.00; O 99: -1.77 -0.62 -0.76; In 13: -0.04 -2.02 -0.93; In 15: 0.93 0.77 1.95; In 8: -1.96 1.28 0.22; O 112: -0.23 -0.86 2.58; O 145: 1.89 -1.42 -1.48; Zn 64: 2.56 0.35 -1.09; O 84: 2.64 0.25 0.97; O 147: -0.64 2.22 1.64; O 124: 1.69 2.08 -0.96; O 161: -1.37 2.31 -1.46; O 150: 1.11 -2.81 0.84; O 101: -2.71 -0.07 1.79; Ga 28: -2.85 -1.68 0.71; O 149: -1.63 -3.01 0.13; Ga 31: 0.32 2.97 -1.79; Ga 38: 0.64 -2.57 2.61; Ga 33: -2.54 -1.48 -2.33; O 144: -0.92 -2.07 -3.01; Zn 65: 2.81 -2.75 -0.19; Ga 42: -1.82 -0.02 3.51", "about_this_form": ["The film doesn't go back once this defect is undone, so its changes include a lasting rearrangement."], "nuclei": [{"nucleus": "¹⁷O of atom 147", "is": "the most changed O within 4 Å", "neighbours_(and_how_many_O_each_metal_has)": "Zn at 2.13 Å (4 O), In at 2.16 Å (5 O), In at 2.16 Å (4 O), In at 2.28 Å (5 O)", "from_the_defect_Å": 2.83, "in_the_perfect_film": "Zn at 2.03 Å (4 O), In at 2.16 Å (5 O), In at 2.17 Å (6 O), In at 2.31 Å (5 O)", "moved_from_there_Å": 0.1, "in_the_perfect_film_in_r²SCAN": {"C_Q_MHz": -2.79, "η": 0.15}, "C_Q_MHz": {"r²SCAN": -3.3, "LAK": -3.18, "HSE06": -3.45}, "η": {"r²SCAN": 0.86, "LAK": 0.84, "HSE06": 0.89}}, {"nucleus": "¹¹⁵In of atom 13", "is": "the most changed metal within 4 Å", "neighbours": "O at 2.09, 2.13, 2.15, 2.24, 2.25 and 2.26 Å; nearest metal Ga at 2.89 Å", "from_the_defect_Å": 2.22, "in_the_perfect_film": "O at 2.10, 2.11, 2.15, 2.18, 2.19 and 2.26 Å; nearest metal Ga at 2.98 Å", "moved_from_there_Å": 0.21, "in_the_perfect_film_in_r²SCAN": {"C_Q_MHz": 188, "η": 0.19}, "C_Q_MHz": {"r²SCAN": -195, "LAK": -193, "HSE06": -207}, "η": {"r²SCAN": 0.91, "LAK": 0.92, "HSE06": 0.91}}], "other_atoms_within_4_Å": {"columns": "the atom (and its neighbours), its distance from the defect in Å, C_Q in MHz in the perfect film in r²SCAN, the same here in r²SCAN, LAK and HSE06, and η here in r²SCAN", "rows": ["O 99 (In2Ga2, was InGa2Zn) 2.03 3.14 3.04 2.91 3.15 0.64", "In 15 (4 O, was 5 O) 2.29 293 190 187 203 0.96", "In 8 (5 O, was 6 O) 2.35 -86 -158 -157 -169 0.57", "O 112 (InGa2) 2.73 5.74 6.23 5.88 6.48 0.43", "O 145 (InZn3) 2.79 -1.86 2.78 2.63 2.85 0.90", "Zn 64 (4 O) 2.80 -18.8 18.8 19.2 19.4 0.79", "O 84 (InGaZn) 2.83 4.76 6.04 5.67 6.27 0.87", "O 124 (GaZn2) 2.85 5.23 4.17 3.80 4.40 0.27", "O 161 (InGaZn) 3.06 3.73 3.94 3.64 4.11 0.77", "O 150 (InGa2Zn) 3.13 2.06 -2.05 -1.86 -2.18 0.57", "O 101 (In2Ga2) 3.24 -3.96 -1.94 -1.86 -2.00 0.88", "Ga 28 (5 O) 3.39 -22.9 22.0 22.0 22.6 0.50", "O 149 (InGa2Zn, was InGaZn) 3.43 4.27 3.05 2.96 3.14 0.73", "Ga 31 (4 O) 3.49 13.3 10.9 10.9 -11.5 0.97", "Ga 38 (4 O) 3.72 -16.4 -22.3 -22.4 -23.2 0.74", "Ga 33 (4 O) 3.75 -17.7 23.0 23.1 23.9 0.10", "O 144 (In2GaZn) 3.77 -2.41 -2.84 -2.62 -2.99 0.74", "Zn 65 (4 O) 3.93 19.6 25.5 26.0 25.7 0.47", "Ga 42 (5 O, was 4 O) 3.96 23.9 -10.0 -10.1 -10.4 0.74"]}, "run_times": ["r²SCAN ground state, with core levels and field gradients, in VASP, 2 runs (167 to 168 atoms): 510 to 1,044 s each on 16 vCPUs (Intel Xeon).", "LAK ground state, with core levels and field gradients, in VASP (167 atoms): 598 s on 16 vCPUs (Intel Xeon).", "HSE06 ground state, with core levels and field gradients, in VASP (167 atoms): 3,167 s on 16 vCPUs (Intel Xeon)."]}